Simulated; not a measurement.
{"formula": "Ca2NiIr4P3", "space_group": "P-4m2", "property": "plasma frequency and Fermi velocity", "method": {"name": "r²SCAN", "program": "The DFT code and BoltzTraP2 26.3.1", "known_error": "In our tests on 28 metals, its plasma frequencies missed the measured ones by 13% in the median and were mostly too high, most of all in the magnets Fe and FeSn, at 1.7 and 2.6 times the measured."}, "notes": ["BoltzTraP2 interpolated the bands from 1143 irreducible k-points. The sums over the Fermi surface are at 300 K, without spin–orbit coupling. The plasma frequency is Drude's, unscreened. All electrons are taken to have one mean free path λ, which isn't calculated. Correlations that make electrons heavier are left out.", "These are the figures of the magnetic order that is given, and can change much with that order.", "The remaining notes are on the crystal's structure and ground state.", "r²SCAN can give a metal moments that are too large, or that the real one lacks, and can choose the wrong order."], "structure": {"cell": {"a": 4.066, "c": 9.645}, "sites": [["Ca", "2g", 0, 0.5, 0.2419], ["Ni", "1a", 0, 0, 0], ["Ir", "1c", 0.5, 0.5, 0.5], ["Ir", "1d", 0, 0, 0.5], ["Ir", "2g", 0, 0.5, 0.8707], ["P", "1b", 0.5, 0.5, 0], ["P", "2g", 0, 0.5, 0.6371]], "relaxed_in": "r²SCAN", "starting_structure": "a calculated one from the Alexandria database"}, "values": {"plasma_frequency_eV": 2.16, "rms_fermi_velocity_1e5_m_per_s": 2.33, "resistivity_times_mean_free_path_1e-16_ohm_m2": 27.6, "lowest_plasma_frequency_eV": 1.31, "highest_plasma_frequency_eV": 2.47, "resistivity_times_mean_free_path_along_best_axis_1e-16_ohm_m2": 21.1, "resistivity_times_mean_free_path_along_worst_axis_1e-16_ohm_m2": 73.3}, "ground_state": {"method": "r²SCAN", "program": "dft", "energy_above_hull_meV_per_atom": 46, "magnetic_order": "antiferromagnetic"}, "notes_on_the_results": {"notes": ["The plasma frequency is 2.47 eV in the ab plane and 1.31 along c, with a root mean square of 2.16. On their own k-mesh, these sums have 0.52 states per eV and atom at the Fermi level.", "The resistivity times λ is 21.1 × 10⁻¹⁶ Ω m² in the ab plane and 73.3 along c, with a harmonic mean of 27.6."]}, "run_times": {"this_property": ["r²SCAN single point with band energies, 12 runs (20 atoms, 288 k-points, spin-polarised): from 52 s (bands at 40 k-points) to 4.7 min (bands at 381 k-points) on 16 vCPUs (AMD EPYC), summing to 34 min.", "BoltzTraP2, band interpolation and Boltzmann transport, 5 runs (20 atoms, 24 bands): from 3 s (40 irreducible k-points) to 14 s (1,143 irreducible k-points) on 4 vCPUs (AMD EPYC), summing to 30 s.", "Together these used 9.1 vCPU-hours."]}}